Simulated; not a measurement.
{"formula": "ScZr2Ni3Al3", "space_group": "Amm2", "property": "optical response and colour of a metal", "method": {"name": "r²SCAN", "program": "dft", "known_error": "In our tests on 21 metals, its reflectance near 633 nm missed the measured one by 4 percentage points in the median, but by 19 to 28 in copper, TiN and AuAl₂, and in an earlier test by 38 in VN."}, "notes": ["The spectrum is that of independent particles, without local fields or spin–orbit coupling. The free electrons' damping isn't calculated, but taken as 0.1 eV. The transitions between bands are smeared by 0.1 eV, and their lifetimes, which would smooth peaks and dips, are left out.", "A reflectance is a flat surface's at normal incidence, and the colour is that of its mirror reflection in daylight. They and ε are means over polarisations. The film is free-standing and has that mean ε, and the sunlight is AM1.5G. The sphere is far smaller than the wavelength, and a value for a range is a mean over photon energy.", "The lowest plasmon is taken as the first energy at which ε₁ rises through zero with an ε₂ under 2, or under 5 if that zero is sharp. The strongest peak of energy loss can lie far higher. Over 8 eV ε₁ often grazes zero, so the plasmon can be many eV wide, and another zero could have counted. Its energy hasn't been tested against measurement."], "structure": {"cell": {"a": 3.445, "b": 11.946, "c": 6.904}, "sites": [["Sc", "2a", 0, 0, 0], ["Zr", "4d", 0, 0.2061, 0.3835], ["Ni", "2a", 0, 0, 0.5863], ["Ni", "4e", 0.5, 0.1687, 0.0916], ["Al", "2b", 0.5, 0, 0.3387], ["Al", "4e", 0.5, 0.1233, 0.714]], "relaxed_in": "r²SCAN", "starting_structure": "a calculated one from the Open Quantum Materials Database"}, "values": {"unscreened_plasma_energy_of_free_electrons_eV": 3.45, "least_unscreened_plasma_energy_over_polarisations_eV": 2.14, "polarisation_of_plasmon_and_onset": "along a", "lowest_plasmon_eV": 16.09, "interband_onset_eV": null, "reflectance_percent": {"450 nm": 54, "550 nm": 59, "633 nm": 59, "650 nm": 59}, "permittivity_at_633_nm": {"ε1": 2.5, "ε2": 30}, "interband_ε2": {"0.5 eV": 18, "0.75 eV": 31, "1 eV": 29, "1.25 eV": 28, "1.5 eV": 30, "2 eV": 29, "3 eV": 17, "5 eV": 8.3}, "colour_CIELAB": {"L*": 81, "a*": -1, "b*": 3, "C*": 4}, "sunlight_absorbed_by_an_opaque_piece_percent": 43, "daylight_through_a_10_nm_film_percent": 17, "width_of_hyperbolic_range_eV": 0.23, "absorption_of_a_small_sphere_in_water_um2_per_um3": {"400 to 700 nm": 13, "700 to 1350 nm": 4.0}, "mean_interband_ε2_from_800_to_2500_nm": 28}, "ground_state": {"method": "r²SCAN", "program": "dft", "energy_above_hull_meV_per_atom": 0, "magnetic_order": "none"}, "notes_on_the_results": {"notes": ["The free electrons' plasma energy is 3.45 eV (5.1 along a, 2.1 along b and 2.2 along c). The plasmon is given for light polarised along a, where the crystal conducts best. That polarisation's ε₁ first rises through zero at 1.00 eV, but with an ε₂ of 20 that is too damped to count as a plasmon. The lowest zero that is sharp, or has little loss, is the plasmon at 16.09 eV.", "Up to 8 eV, the mean ε₂ of the transitions between bands has local peaks of 32 at 0.9 eV and 6.4 at 7.3 eV. For light polarised along a, the ε₂ of the transitions between bands is already over 1 at 0.3 eV, the lowest energy that is looked at, so no onset is given. A clear window, in which it stays under 1 just above the plasmon, is looked for only where the plasmon lies under 5 eV.", "At 633 nm, by axis, ε is −2.1 + 25i along a, 2.0 + 32i along b and 7.7 + 33i along c.", "The absorption of a small sphere of it in water has no strong, clear peak between 0.5 and 5 eV, but rises to 60 μm² per μm³ by 5 eV. The sphere's plasmon needs ε₁ near −3.5 and a small ε₂.", "From 0.48 eV to 0.71 eV the crystal is hyperbolic: ε₁ is negative for one polarisation and positive for another, and in both larger in size than ε₂. The loss matters least at 0.57 eV, where ε is −54 + 22i along a, 30 + 21i along b and 32 + 30i along c. Its lower end is set by the positive ε₁, and just beyond it ε is 19 + 20i along b. Its upper end is set by the negative ε₁, and just beyond it ε is −20 + 20i along a."]}, "run_times": {"this_property": ["r²SCAN single point with independent-particle optics (9 atoms, 420 k-points, 210-point k-mesh for the optics, 125 bands, k·p interpolation between the k-points): 1.8 min on 4 vCPUs (AMD EPYC)."]}}